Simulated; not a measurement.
{"material": "amorphous Hf₅₄Ti₂₄Zr₂₂ oxide", "family": "amorphous high-κ oxides", "design": {"base": "Hf", "second": "Ti", "second_percent": 24, "third": "Zr", "third_percent": 22, "fourth": null, "fourth_percent": 0, "nitrogen": 0}, "nominal_atomic_percent": {"Hf": 18.0, "O": 66.67, "Ti": 8.0, "Zr": 7.33}, "method": "One cell of this glass, which learned potentials quenched from the melt and DFT then relaxed. One cell's values scatter about the glass's. Springs kept the hot anions from pairing. So fast a quench leaves more disorder than a real glass has, and the composition may really crystallise or unmix. VASP then calculated the cells in r²SCAN+rVV10 at one k-point, without spin. A cell counts as relaxed if no force is over 0.15 eV/Å. A learned potential proposes how the ions follow a strain or a field, and directions in which it slides are pinned. That can leave one cell's modulus a fifth too high. The moduli are Voigt's averages, an upper bound. Neighbours are counted within 1.32 times the cation's usual distance to its three nearest anions, and their means are over the cations. The mean bond length averages each kind of bond's median. The formation energy is from the elements' crystals and molecules, whose runs had their own cutoff and k-meshes, with no correction. The electrons' responses are plain r²SCAN's. The spectrum is of independent electrons on a finer mesh, with the empty bands raised by HSE06's shift. Tauc's line is fitted where α is 30,000 to 200,000 per cm, and no gap is given where it ends well below the cells' lowest transitions. The index is at 633 nm, from ε∞ in a finite field, with that spectrum's dispersion.", "check_against_measurements": {"summary": "Against measurements on dense films and bulk glasses of oxides and oxynitrides, this method's mean error, and its root-mean-square error in a change, were: density 1% low and 5% (45 cases); Young's modulus 18% low and 21% (29 cases); index 1% high and 3% (34 cases); dielectric constant κ 3% low and 37% (76 cases); Tauc gap 13% low and 23% (31 cases, and 1 with no value). Over amorphous materials of all sorts, they were 1% high and 2% for 50 bond lengths, and 1% high and 13% for 53 coordination numbers. No formation energy or thermal conductivity was compared.", "properties": {"density": {"bar": "met", "least_change_taken_as_resolved": "12%"}, "Young's modulus": {"bar": "missed, with an error in a change of 21% (23% among films), against a bar of 11% and 64% for predicting no change", "least_change_taken_as_resolved": "26%"}, "refractive index": {"bar": "missed, with an error in a change of 4.1% among films, against a bar of 3.5% and 19% for predicting no change", "least_change_taken_as_resolved": "7%"}, "dielectric constant κ": {"bar": "missed, with an error in a change of 37% (45% among films), against a bar of 15% and 90% for predicting no change", "least_change_taken_as_resolved": "57%"}, "Tauc gap": {"bar": "missed, with an error in a change of 23%, against a bar of 9% and 39% for predicting no change", "least_change_taken_as_resolved": "26%"}, "mean bond length": {"bar": "missed, with an error in a change of 2.7% among films, against a bar of 2% and 22% for predicting no change", "least_change_taken_as_resolved": "4%"}, "mean coordination number": {"bar": "missed, with an error in a change of 13% (15% among films), against a bar of 10% and 69% for predicting no change", "least_change_taken_as_resolved": "17%"}}}, "atoms_in_the_cell": {"Hf": 18, "O": 66, "Ti": 8, "Zr": 7}, "density_g_per_cm3": 7.011, "youngs_modulus_gpa": 112.577, "mean_coordination": 6.121, "mean_bond_length_angstrom": 2.057, "formation_energy_ev_per_atom": -3.611, "static_dielectric_constant": 19.173, "refractive_index": 2.133, "tauc_gap_ev": 4.676, "bulk_modulus_gpa": 92.207, "shear_modulus_gpa": 43.415, "electronic_dielectric_constant": 4.386, "hse06_gap_between_levels_at_gamma_ev": 4.658, "failures": [], "structure_from_the_learned_potential": {"cubic_cell_side_angstrom": 10.815, "positions_angstrom": {"Hf": [[2.832, 9.084, 2.163], [1.417, 3.941, 8.659], [9.195, 2.877, 2.893], [10.669, 6.521, 2.738], [7.377, 5.428, 9.224], [0.695, 0.642, 3.63], [2.346, 9.412, 9.073], [0.132, 2.516, 6.206], [7.269, 2.161, 10.747], [10.4, 0.759, 8.902], [5.249, 2.975, 2.601], [4.867, 4.515, 7.093], [3.351, 9.088, 5.77], [5.26, 8.045, 8.76], [4.868, 10.783, 10.734], [6.015, 9.099, 3.134], [6.888, 5.889, 3.73], [5.84, 1.075, 5.812]], "O": [[2.024, 2.434, 7.183], [7.344, 2.293, 5.366], [3.049, 5.106, 0.472], [1.863, 9.308, 7.149], [5.562, 6.077, 8.192], [3.766, 0.343, 5.857], [9.392, 3.783, 6.406], [3.538, 7.464, 1.16], [8.705, 6.608, 10.434], [0.898, 4.694, 6.515], [3.354, 4.267, 5.708], [0.503, 2.18, 2.046], [0.526, 5.585, 1.026], [3.347, 2.956, 1.805], [5.855, 1.548, 1.286], [7.379, 3.774, 2.926], [5.024, 8.582, 6.76], [10.619, 0.608, 6.768], [10.636, 7.607, 7.214], [8.983, 8.978, 0.004], [6.222, 7.253, 2.164], [1.616, 3.111, 10.561], [2.06, 5.306, 3.338], [3.504, 4.085, 8.777], [6.03, 4.907, 5.387], [9.537, 9.76, 8.322], [4.267, 9.93, 8.913], [6.263, 6.765, 10.511], [4.795, 2.094, 4.26], [8.561, 1.564, 1.458], [4.811, 9.861, 1.73], [8.53, 0.804, 9.781], [2.169, 0.211, 2.376], [2.779, 9.995, 0.247], [0.92, 5.722, 9.229], [10.614, 2.702, 8.39], [8.796, 6.078, 7.977], [8.701, 6.85, 2.348], [7.601, 9.482, 1.93], [6.948, 10.737, 7.157], [1.161, 9.804, 4.715], [5.414, 4.0, 0.197], [7.324, 8.422, 8.029], [6.343, 9.343, 10.134], [8.005, 3.877, 10.241], [6.611, 7.693, 4.671], [4.819, 2.481, 6.903], [5.155, 5.048, 2.799], [3.651, 1.577, 10.423], [2.867, 7.054, 5.699], [0.742, 8.314, 9.861], [6.375, 10.238, 4.742], [1.117, 7.936, 1.932], [1.523, 0.466, 9.2], [8.44, 5.514, 4.979], [10.076, 10.373, 2.68], [3.934, 8.838, 3.844], [6.864, 3.973, 7.693], [1.64, 2.147, 4.718], [3.332, 7.546, 9.357], [0.257, 6.628, 4.719], [10.681, 0.318, 0.165], [10.369, 4.442, 2.967], [6.187, 0.99, 9.496], [8.798, 8.994, 5.643], [9.934, 1.859, 4.421]], "Ti": [[7.589, 3.928, 6.008], [3.734, 3.417, 10.536], [2.1, 5.593, 5.158], [3.191, 2.195, 5.828], [7.431, 10.304, 8.886], [7.804, 7.718, 0.876], [7.071, 8.928, 6.126], [9.171, 10.529, 1.208]], "Zr": [[1.806, 6.791, 10.785], [1.735, 1.071, 0.491], [1.516, 4.007, 1.889], [9.732, 7.793, 9.082], [10.685, 9.405, 6.276], [9.983, 5.85, 6.298], [4.876, 5.998, 1.042]]}}, "structure_relaxed_by_dft": {"cubic_cell_side_angstrom": 10.781, "positions_angstrom": {"Hf": [[2.812, 9.073, 2.177], [1.385, 3.946, 8.626], [9.168, 2.863, 2.88], [10.64, 6.507, 2.735], [7.349, 5.406, 9.195], [0.695, 0.634, 3.618], [2.339, 9.391, 9.051], [0.135, 2.507, 6.17], [7.242, 2.167, 10.707], [10.365, 0.749, 8.855], [5.222, 2.962, 2.595], [4.837, 4.497, 7.073], [3.351, 9.049, 5.758], [5.25, 8.017, 8.751], [4.849, 10.752, 10.717], [5.988, 9.053, 3.13], [6.847, 5.856, 3.718], [5.835, 1.06, 5.805]], "O": [[2.017, 2.42, 7.161], [7.327, 2.285, 5.341], [3.032, 5.092, 0.467], [1.861, 9.264, 7.124], [5.545, 6.057, 8.153], [3.78, 0.325, 5.848], [9.369, 3.777, 6.342], [3.522, 7.458, 1.167], [8.669, 6.581, 10.401], [0.901, 4.681, 6.496], [3.346, 4.236, 5.677], [0.472, 2.173, 2.035], [0.505, 5.573, 1.021], [3.327, 2.944, 1.787], [5.825, 1.539, 1.277], [7.337, 3.758, 2.902], [5.026, 8.547, 6.742], [10.599, 0.598, 6.72], [10.624, 7.565, 7.201], [8.951, 8.957, 10.77], [6.205, 7.222, 2.149], [1.595, 3.115, 10.522], [2.044, 5.315, 3.317], [3.471, 4.097, 8.731], [6.003, 4.883, 5.376], [9.537, 9.719, 8.277], [4.265, 9.894, 8.882], [6.227, 6.756, 10.46], [4.785, 2.074, 4.252], [8.519, 1.549, 1.452], [4.783, 9.841, 1.748], [8.508, 0.832, 9.724], [2.172, 0.237, 2.366], [2.776, 9.97, 0.251], [0.876, 5.724, 9.202], [10.569, 2.694, 8.333], [8.752, 6.052, 7.936], [8.68, 6.844, 2.331], [7.571, 9.462, 1.927], [6.943, 10.703, 7.144], [1.2, 9.755, 4.679], [5.406, 3.983, 0.174], [7.31, 8.396, 8.029], [6.326, 9.314, 10.148], [8.005, 3.877, 10.225], [6.582, 7.657, 4.664], [4.808, 2.463, 6.895], [5.11, 5.03, 2.785], [3.635, 1.583, 10.374], [2.889, 7.009, 5.716], [0.74, 8.309, 9.838], [6.378, 10.2, 4.727], [1.104, 7.922, 1.92], [1.526, 0.476, 9.163], [8.4, 5.514, 4.959], [10.046, 10.313, 2.684], [3.93, 8.787, 3.841], [6.827, 3.94, 7.692], [1.646, 2.136, 4.693], [3.323, 7.518, 9.34], [0.27, 6.636, 4.713], [10.64, 0.32, 0.153], [10.337, 4.433, 2.985], [6.168, 0.981, 9.464], [8.778, 8.912, 5.637], [9.904, 1.844, 4.4]], "Ti": [[7.561, 3.912, 6.006], [3.719, 3.414, 10.485], [2.102, 5.57, 5.14], [3.185, 2.165, 5.818], [7.404, 10.278, 8.875], [7.774, 7.703, 0.865], [7.046, 8.881, 6.104], [9.137, 10.486, 1.213]], "Zr": [[1.791, 6.789, 10.758], [1.722, 1.079, 0.479], [1.49, 3.996, 1.877], [9.703, 7.755, 9.045], [10.67, 9.354, 6.248], [9.946, 5.84, 6.264], [4.848, 5.991, 1.033]]}}, "run_times": ["melt and quench on the learned potential PET-MAD-S 1.6 (with VASP's single points, to correct its pressure), 6 runs (99 to 102 atoms): 8,014 to 10,184 s each on 4 vCPUs (AMD EPYC).", "r²SCAN+rVV10 relaxation in VASP, 6 runs (99 to 102 atoms): 538 to 1,526 s each on 16 vCPUs (AMD EPYC, Intel Xeon).", "r²SCAN response to a field in VASP, 4 runs (99 to 102 atoms): 1,146 to 3,592 s each on 16 vCPUs (AMD EPYC, Intel Xeon).", "r²SCAN+rVV10 force constants in VASP, 4 runs (99 to 102 atoms): 641 to 1,491 s each on 16 vCPUs (AMD EPYC, Intel Xeon).", "r²SCAN+rVV10 elastic constants in VASP, 5 runs (99 to 102 atoms): 1,304 to 2,618 s each on 16 vCPUs (AMD EPYC, Intel Xeon).", "HSE06 levels in VASP, 4 runs (99 to 102 atoms): 174 to 319 s each on 16 vCPUs (AMD EPYC, Intel Xeon).", "r²SCAN optical spectrum in VASP, 4 runs (99 to 102 atoms): 544 to 1,036 s each on 16 vCPUs (AMD EPYC, Intel Xeon).", "r²SCAN+rVV10 elastic constants in VASP, with no result: 1,615 s on 16 vCPUs (AMD EPYC)."]}